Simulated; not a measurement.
{"formula": "Cr3CoIr4", "space_group": "I4/mmm", "property": "magnetic ground state among collinear orders", "method": {"name": "r²SCAN", "program": "dft", "known_error": "On metals of V to Ni other than oxides and halides in our tests, it told rightly whether a magnet has a net moment or is an antiferromagnet in 82 of 96, made strong magnets' net moments 14% too large on average, and gave moments to 13 of 22 that have no magnetic order. Its competing phases and elements may have used any of our builds. Put on one zero, their energies agreed within 0.13 meV per atom in nine of ten, but about one magnetic run in fifty ended in another state."}, "notes": ["The moments are spins alone, and a site's is that within a sphere whose radius is about 0.4 of its atom's shortest bond.", "A label such as Cr1 counts that element's sites, in the structure's order.", "The values with spin–orbit coupling rest on a further run, with no atom moved and the spins started along c. All the others leave it out.", "r²SCAN puts the magnetic metals Cr, Fe and Co too low in energy beside many of their compounds, so one that has been made can seem unstable, most of all where that element is among its competing phases.", "Plain r²SCAN's moments in the antiferromagnetic metals that we tested were about right where the measured ones are large, but 1 to 2 μB too high where those are about 2 μB or less. Plain r²SCAN also gives moments, small or large, to many metals that have no magnetic order.", "r²SCAN's large moments on Cr made several metals' volumes over 5% too large in our tests."], "caution": "Some of these results are doubtful; see the notes after them.", "values": {"magnetic_order": "antiferromagnetic", "kind_of_order_is_decided_in_this_method": true, "net_moment_μB_per_formula_unit": 0.0, "site_moments_μB": {"Cr1": [2.34, -2.34], "Cr2": [2.63, -2.63], "Co": [1.86, -1.86], "Ir": [0.15, -0.15]}, "with_spin_orbit": {"sizes_of_spin_moments_μB": {"Cr": {"from": 2.33, "to": 2.63}, "Co": 1.84, "Ir": 0.15}}, "without_it_on_the_same_k_points": {"sizes_of_spin_moments_μB": {"Cr": {"from": 2.35, "to": 2.63}, "Co": 1.86, "Ir": 0.15}}, "list_of_orders": [{"order": "the ground state's order (spins opposed in all of the Co–Cr1 pairs at 2.73 Å, all of the Cr2–Cr2 pairs at 2.73 Å and none of the Co–Cr2 pairs at 3.57 Å)", "energy_meV_per_magnetic_atom": -112}, {"order": "spins opposed in all of the Co–Cr1 pairs at 2.73 Å, all of the Cr2–Cr2 pairs at 2.73 Å and half of the Co–Cr2 pairs at 3.57 Å", "energy_meV_per_magnetic_atom": -62}, {"order": "spins opposed in all of the Co–Cr1 pairs at 2.73 Å, all of the Cr2–Cr2 pairs at 2.73 Å and all of the Co–Cr2 pairs at 3.57 Å", "energy_meV_per_magnetic_atom": -27}, {"order": "Co opposed to Cr (spins opposed in all of the Co–Cr1 pairs at 2.73 Å, none of the Cr2–Cr2 pairs at 2.73 Å and all of the Co–Cr2 pairs at 3.57 Å)", "energy_meV_per_magnetic_atom": 0}]}, "structure": {"cell": {"a": 3.804, "c": 14.694}, "sites": [["Cr", "2a", 0, 0, 0], ["Cr", "4e", 0, 0, 0.2504], ["Co", "2b", 0, 0, 0.5], ["Ir", "8g", 0, 0.5, 0.1219]], "relaxed_in": "r²SCAN", "starting_structure": "a calculated one from the Alexandria database"}, "ground_state": {"method": "r²SCAN", "program": "dft", "energy_above_hull_meV_per_atom": 16}, "notes_on_the_results": {"notes": ["By their coarse meshes of k-points, the list's energies can be several meV off.", "Spins are opposed in all of the Co–Cr1 pairs at 2.69 Å and in all of the Cr2–Cr2 pairs at 2.69 Å. The spins form alternating (100) layers, 1.9 Å apart.", "This is the lowest state found from 16 collinear starts. The list's distances and energies, per Cr or Co atom, are from rougher runs with fewer k-points, on the structure relaxed from parallel spins. With the two compared states relaxed and with the full k-points, this state lies 140 meV per Cr or Co atom below the state that parallel spins led to. Some spins of a parallel start turned over by themselves, so there is no relaxed parallel state to compare with. The list leaves out further states, from −9.4 up."]}}